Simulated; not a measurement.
{"material": "amorphous SiO₂/largely crystalline HfO₂ with an oxide layer of 75% Ge and 25% Ce", "family": "dipole layers between amorphous silica and largely crystalline hafnia", "design": {"dopant": "Ge", "codopant": "Ce", "share": 25}, "added_cations_1e14_per_cm2": {"Ce": 1.81, "Ge": 5.44}, "method": "Learned potentials made this structure. NEP89 quenched the two films, and PET-MAD relaxed them, and then, with every mass set to 25 u, melted the middle of the stack at 5000 K, held it at 3200 K for 4.5 ps, cooled it to 1400 K in 9 ps and then to 100 K, and relaxed it. r²SCAN at 500 eV (PAW, Γ point, dipole correction) then relaxed it for up to 12 steps, towards 0.12 eV/Å. Atoms tagged 0 stayed where the potentials put them, and those tagged 2 moved as one body. The undoped stacks' and crystalline oxides' values were calculated beforehand in the DFT code, with the same PAW files. A threshold shift is the vacuum step of a blank, which is the same stack with a layer of HfO₂, less this stack's.", "check_against_measurements": "This method missed its check: for six elements, differences between mean shifts were 0.32 V off, where 0.25 was allowed and predicting no change gives 0.44. That supports a large change's direction, and not its size. The other quantities are unchecked. No measured shift was compared for Ce. No measured shift was compared for Ge.", "limits": "There is no silicon channel, gate metal or fixed charge, and the layer was put at the interface by hand. The potentials have no explicit long-range electrostatics. PET-MAD's energies favour large dipoles more than r²SCAN's do, so it probably exaggerates differences between layers. The slab's free faces can set its gap. The melt's height is fixed by an assumed volume for each oxide, which the added thickness mostly repeats.", "note": "This is one small glass. Its step scatters from glass to glass by 0.6 to 1.2 V, depending on the layer, so only the mean of many is a prediction. A state's shares are as the DFT code divides it among the atoms, and another division would give other shares.", "zero_of_the_shifts": "The blank only adds HfO₂ to HfO₂, which should shift nothing, yet its vacuum step lies 0.26 ± 0.05 V from that of the stack with no layer, for an unknown cause. So the zero of these shifts is unsure by about that much, and those from the blank were mostly more negative than the measured ones.", "threshold_shift_of_all_cells_V": {"mean": -0.281, "standard_error": 0.07, "cells": 121, "mean_from_the_stack_with_no_layer": -0.006}, "r2SCAN": {"vacuum_step_hafnia_less_silica_eV": -1.317, "slab_gap_eV": 1.8, "highest_filled_state_shares": {"Si": 0.0, "O": 0.94, "Hf": 0.04, "Ce": 0.02, "Ge": 0.0}, "lowest_empty_state_shares": {"Si": 0.0, "O": 0.04, "Hf": 0.0, "Ce": 0.95, "Ge": 0.0}, "threshold_shift_V": -0.461, "largest_force_left_eV_per_angstrom": 0.074, "dopants": {"Ce": {"effective_coordination_number": 5.18, "oxygen_bond_angstrom": 2.232, "share_of_its_oxygens_on_Si": 0.08, "share_of_its_oxygens_on_Hf": 0.77}, "Ge": {"effective_coordination_number": 4.24, "oxygen_bond_angstrom": 1.785, "share_of_its_oxygens_on_Si": 0.13, "share_of_its_oxygens_on_Hf": 0.7}}, "Si_O_Si_bridges": 46, "oxygens_on_one_Si": 4, "O_O_bonds": 0}, "structure_from_the_learned_potentials": {"cell_angstrom": [10.5, 10.5, 29.0], "elements": "Si O O Si O O O O O O O O O O Si O O O O Si O Si O Si O O O Si O O Si O Si Si O O O O O Si O O Si Si Si Si Si O O O O O O Si Si O O O Si Si Si Si O O O O O O Si Si O O O O O Hf O O Hf Hf O O O Hf Hf O Hf O Hf O O Hf O O O O O O O O O O Hf Hf O Hf O Hf Hf Hf O O Hf O O O O O O O O Hf O O O O O O Hf O O Hf O Hf Hf O Hf O Hf Hf Hf O O O O Ce O O Ce O O O Ge O O Ge O O Ge Ge O O Ge O O O Ge O", "tags": "011000001100101101111111010100100110011011101011111001101100001100000110122221121212221222111222221221211121111121112211121121211222111122212122111111111111111111111111", "positions_angstrom": [[5.218, 5.362, 7.853], [0.789, 5.205, 13.838], [8.648, 3.662, 9.218], [4.324, 3.213, 5.964], [1.137, 1.319, 5.78], [6.629, 0.207, 5.983], [0.399, 10.289, 7.934], [4.559, 6.758, 7.294], [3.45, 3.288, 9.796], [2.23, 0.781, 12.399], [2.836, 3.386, 5.323], [2.194, 7.564, 6.51], [0.62, 8.141, 9.977], [7.838, 1.337, 8.1], [1.874, 3.215, 9.254], [9.322, 6.086, 9.905], [4.456, 1.588, 6.093], [8.911, 8.831, 9.486], [4.987, 7.017, 11.728], [8.799, 1.45, 12.065], [4.913, 5.59, 9.482], [4.418, 9.804, 9.256], [3.431, 0.173, 10.169], [4.846, 2.959, 10.647], [0.028, 6.51, 5.362], [8.682, 10.41, 12.478], [10.154, 7.907, 7.515], [9.578, 7.595, 10.386], [5.563, 3.87, 5.088], [4.366, 4.037, 7.387], [1.321, 2.061, 11.959], [4.326, 9.26, 6.142], [7.028, 4.199, 5.79], [9.737, 4.837, 8.964], [9.09, 7.735, 11.874], [3.38, 8.829, 8.506], [7.637, 2.713, 5.998], [5.522, 9.055, 10.186], [4.656, 1.737, 11.7], [1.472, 2.885, 6.059], [2.869, 5.576, 11.755], [6.764, 8.681, 12.588], [5.407, 8.58, 11.746], [0.607, 7.782, 6.192], [2.274, 4.847, 13.154], [0.201, 0.11, 6.313], [8.359, 8.872, 12.761], [5.126, 4.267, 11.622], [7.744, 2.478, 12.718], [3.554, 10.493, 16.218], [4.326, 9.612, 12.415], [1.792, 2.91, 7.65], [9.182, 0.542, 6.002], [4.407, 5.655, 11.093], [7.745, 2.322, 9.378], [9.522, 5.233, 7.411], [6.173, 2.704, 9.718], [1.259, 2.158, 10.327], [10.381, 8.952, 8.747], [7.81, 1.194, 6.498], [5.103, 0.162, 6.535], [3.623, 8.076, 7.081], [0.798, 4.472, 9.34], [8.486, 1.453, 10.495], [5.194, 0.178, 8.142], [0.514, 9.245, 5.478], [6.644, 5.122, 7.085], [0.252, 3.848, 5.586], [9.777, 5.136, 5.824], [3.665, 0.439, 11.752], [3.409, 5.104, 14.292], [8.309, 4.967, 5.102], [0.246, 9.873, 20.19], [5.45, 8.507, 22.087], [5.452, 5.788, 21.902], [1.954, 7.042, 23.484], [1.953, 5.789, 21.902], [3.56, 2.028, 19.97], [8.965, 5.95, 19.844], [5.448, 1.787, 23.476], [1.821, 4.769, 18.673], [3.699, 0.494, 23.841], [3.696, 10.02, 20.119], [7.2, 9.625, 22.373], [0.201, 4.38, 22.39], [1.948, 3.262, 22.094], [2.122, 6.333, 19.809], [7.197, 2.934, 23.91], [8.947, 1.787, 23.478], [8.95, 3.265, 22.097], [7.323, 1.913, 19.754], [5.196, 1.468, 16.489], [8.752, 9.746, 18.473], [7.2, 8.189, 23.906], [1.944, 0.538, 21.889], [8.954, 5.793, 21.909], [8.947, 0.54, 21.89], [1.952, 8.509, 22.086], [6.456, 5.336, 18.013], [0.198, 2.934, 23.912], [5.449, 0.536, 21.888], [5.34, 2.621, 18.368], [3.7, 4.377, 22.383], [1.919, 0.809, 19.831], [10.466, 4.571, 20.329], [3.454, 3.562, 18.41], [3.702, 8.19, 23.905], [0.192, 3.544, 18.574], [7.284, 3.45, 18.377], [7.427, 6.484, 16.577], [1.783, 2.195, 18.185], [5.473, 0.059, 17.987], [5.451, 7.041, 23.485], [3.907, 7.27, 19.727], [1.935, 7.625, 18.186], [3.945, 4.751, 20.119], [7.197, 0.492, 23.845], [3.704, 5.745, 23.857], [0.11, 1.941, 19.992], [7.331, 7.242, 20.321], [1.727, 10.243, 18.045], [3.701, 9.625, 22.369], [7.193, 4.613, 20.266], [0.567, 4.024, 16.55], [7.201, 5.746, 23.863], [9.015, 8.51, 14.157], [8.951, 8.512, 22.095], [0.176, 7.134, 19.899], [8.974, 0.773, 19.798], [5.451, 3.261, 22.091], [0.208, 5.746, 23.866], [1.947, 1.787, 23.477], [9.253, 2.057, 17.779], [5.325, 0.95, 19.791], [5.606, 6.142, 19.757], [8.691, 7.291, 18.214], [0.202, 9.627, 22.371], [0.196, 0.492, 23.846], [8.953, 7.044, 23.491], [0.193, 8.635, 18.428], [7.2, 4.379, 22.388], [7.054, 9.893, 20.238], [3.698, 2.935, 23.906], [0.205, 8.19, 23.905], [8.972, 4.625, 18.249], [6.801, 3.407, 14.32], [7.394, 8.419, 16.193], [3.454, 2.42, 16.534], [3.858, 8.736, 17.815], [10.347, 8.816, 16.488], [6.01, 5.624, 15.25], [3.991, 4.965, 17.13], [10.245, 4.615, 15.17], [5.51, 1.889, 14.551], [2.067, 3.311, 12.667], [8.87, 9.231, 15.717], [9.275, 3.065, 14.896], [5.992, 7.843, 18.298], [7.452, 8.556, 19.035], [9.636, 1.748, 16.044], [0.777, 1.196, 15.707], [4.045, 7.506, 16.057], [2.193, 1.048, 16.718], [8.539, 0.466, 15.579], [6.913, 2.815, 16.454], [8.838, 5.642, 15.445], [4.273, 5.827, 15.667], [10.303, 1.92, 12.45]]}, "structure_after_r2SCAN": {"cell_angstrom": [10.5, 10.5, 29.0], "elements": "Si O O Si O O O O O O O O O O Si O O O O Si O Si O Si O O O Si O O Si O Si Si O O O O O Si O O Si Si Si Si Si O O O O O O Si Si O O O Si Si Si Si O O O O O O Si Si O O O O O Hf O O Hf Hf O O O Hf Hf O Hf O Hf O O Hf O O O O O O O O O O Hf Hf O Hf O Hf Hf Hf O O Hf O O O O O O O O Hf O O O O O O Hf O O Hf O Hf Hf O Hf O Hf Hf Hf O O O O Ce O O Ce O O O Ge O O Ge O O Ge Ge O O Ge O O O Ge O", "tags": "011000001100101101111111010100100110011011101011111001101100001100000110122221121212221222111222221221211121111121112211121121211222111122212122111111111111111111111111", "positions_angstrom": [[5.218, 5.362, 7.853], [0.867, 5.258, 13.84], [8.662, 3.661, 9.212], [4.324, 3.213, 5.964], [1.137, 1.319, 5.78], [6.629, 0.207, 5.983], [0.399, 10.289, 7.934], [4.559, 6.758, 7.294], [3.472, 3.294, 9.784], [2.288, 0.794, 12.416], [2.836, 3.386, 5.323], [2.194, 7.564, 6.51], [0.644, 8.145, 9.963], [7.838, 1.337, 8.1], [1.892, 3.212, 9.252], [9.353, 6.075, 9.904], [4.456, 1.588, 6.093], [8.924, 8.812, 9.504], [5.028, 7.015, 11.734], [8.86, 1.414, 12.049], [4.929, 5.599, 9.477], [4.43, 9.794, 9.254], [3.459, 0.159, 10.186], [4.867, 2.965, 10.633], [0.028, 6.51, 5.362], [8.787, 10.359, 12.406], [10.154, 7.907, 7.515], [9.617, 7.579, 10.389], [5.563, 3.87, 5.088], [4.366, 4.037, 7.387], [1.373, 2.065, 11.966], [4.326, 9.26, 6.142], [7.028, 4.199, 5.79], [9.753, 4.828, 8.959], [9.154, 7.686, 11.889], [3.38, 8.829, 8.506], [7.637, 2.713, 5.998], [5.539, 9.038, 10.173], [4.692, 1.745, 11.687], [1.472, 2.885, 6.059], [2.898, 5.588, 11.73], [6.828, 8.663, 12.559], [5.455, 8.577, 11.738], [0.607, 7.782, 6.192], [2.33, 4.87, 13.138], [0.201, 0.11, 6.313], [8.424, 8.845, 12.746], [5.149, 4.274, 11.603], [7.796, 2.397, 12.751], [3.637, 10.54, 16.222], [4.395, 9.622, 12.423], [1.792, 2.91, 7.65], [9.182, 0.542, 6.002], [4.437, 5.664, 11.083], [7.763, 2.322, 9.376], [9.522, 5.233, 7.411], [6.198, 2.714, 9.713], [1.305, 2.15, 10.333], [10.381, 8.952, 8.747], [7.81, 1.194, 6.498], [5.103, 0.162, 6.535], [3.623, 8.076, 7.081], [0.81, 4.461, 9.343], [8.516, 1.458, 10.486], [5.194, 0.178, 8.142], [0.514, 9.245, 5.478], [6.644, 5.122, 7.085], [0.252, 3.848, 5.586], [9.777, 5.136, 5.824], [3.716, 0.441, 11.76], [3.502, 5.126, 14.248], [8.309, 4.967, 5.102], [0.334, 9.949, 20.173], [5.536, 8.598, 22.071], [5.537, 5.879, 21.886], [2.039, 7.133, 23.468], [2.038, 5.88, 21.886], [3.64, 2.103, 19.952], [9.052, 6.016, 19.83], [5.534, 1.878, 23.46], [1.914, 4.822, 18.651], [3.784, 0.585, 23.824], [3.78, 10.092, 20.1], [7.285, 9.716, 22.357], [0.286, 4.47, 22.374], [2.033, 3.353, 22.078], [2.202, 6.386, 19.786], [7.283, 3.025, 23.894], [9.033, 1.878, 23.462], [9.036, 3.356, 22.081], [7.424, 1.98, 19.734], [5.286, 1.518, 16.482], [8.838, 9.798, 18.474], [7.285, 8.28, 23.89], [2.029, 0.629, 21.873], [9.04, 5.884, 21.892], [9.033, 0.631, 21.873], [2.038, 8.6, 22.07], [6.539, 5.406, 18.003], [0.284, 3.024, 23.896], [5.534, 0.627, 21.872], [5.428, 2.679, 18.354], [3.786, 4.468, 22.367], [2.011, 0.878, 19.813], [10.574, 4.66, 20.309], [3.543, 3.626, 18.374], [3.787, 8.281, 23.889], [0.28, 3.608, 18.554], [7.36, 3.521, 18.368], [7.493, 6.563, 16.567], [1.875, 2.251, 18.152], [5.555, 0.119, 17.978], [5.537, 7.132, 23.469], [3.984, 7.34, 19.705], [2.023, 7.675, 18.165], [4.039, 4.828, 20.089], [7.283, 0.583, 23.829], [3.789, 5.836, 23.841], [0.2, 2.015, 19.972], [7.421, 7.318, 20.318], [1.803, 10.301, 18.029], [3.787, 9.716, 22.353], [7.274, 4.684, 20.249], [0.648, 4.073, 16.533], [7.287, 5.836, 23.847], [9.066, 8.519, 14.157], [9.037, 8.602, 22.079], [0.256, 7.213, 19.875], [9.07, 0.84, 19.781], [5.536, 3.352, 22.075], [0.294, 5.837, 23.85], [2.033, 1.878, 23.461], [9.36, 2.1, 17.741], [5.411, 1.02, 19.778], [5.686, 6.218, 19.749], [8.756, 7.335, 18.195], [0.288, 9.718, 22.355], [0.281, 0.583, 23.83], [9.039, 7.135, 23.475], [0.293, 8.704, 18.415], [7.286, 4.47, 22.372], [7.124, 9.962, 20.22], [3.784, 3.026, 23.89], [0.291, 8.281, 23.888], [9.056, 4.669, 18.25], [6.89, 3.438, 14.31], [7.462, 8.504, 16.192], [3.55, 2.474, 16.505], [3.941, 8.786, 17.784], [10.417, 8.892, 16.477], [6.102, 5.658, 15.229], [4.076, 5.026, 17.09], [10.32, 4.69, 15.172], [5.616, 1.898, 14.545], [2.1, 3.333, 12.665], [8.943, 9.293, 15.694], [9.342, 3.149, 14.89], [6.07, 7.906, 18.285], [7.531, 8.62, 19.025], [9.737, 1.808, 16.009], [0.874, 1.252, 15.667], [4.139, 7.546, 16.015], [2.276, 1.103, 16.701], [8.639, 0.53, 15.519], [6.987, 2.887, 16.436], [8.936, 5.736, 15.461], [4.361, 5.87, 15.617], [10.353, 1.908, 12.444]]}, "run_times": ["melt and quench of 2 cells with the learned potential PET-MAD, 64 runs (168 atoms): 2,099 to 6,248 s each on 4 vCPUs (AMD EPYC, Intel Xeon).", "r²SCAN relaxation, 127 runs (168 atoms): 336 to 10,335 s each on 16 vCPUs (AMD EPYC, Intel Xeon).", "HSE06 single point, 4 runs (168 atoms): 605 to 1,280 s each on 16 vCPUs (AMD EPYC, Intel Xeon)."]}